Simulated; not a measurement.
{"film": "W", "face": "W(110)", "precursor": "WCl6", "co_reactants": ["O2", "CH3OH"], "about": "A calculated cycle of thermal atomic layer deposition (ALD), in growth on one face of the film itself, so it says nothing of nucleation on another material. Its values are calculated, and use a measurement only where they say so. The precursor and the process may never have been tried, and volatility wasn't calculated. * marks an adsorbed species, (g) a gas and (s) a solid. Formulas show which atoms are joined, and no multiple bonds.", "caveat": "In rev-vdW-DF2's tests of this slab with Cl, CO and an adatom, a finer k-mesh than the energies' moved an energy of adsorption by up to 0.04 eV (2.1%), a wider cell (where the site was the same) by 0.010 eV (0.5%), and more held layers by 0.02 eV (0.8%), where the percentages are of those energies' mean size.", "series": ["Thermal ALD on W(110) with O2 and then CH3OH, in which the metal's precursor changes", "Thermal ALD on W(110) from WCl6, in which the co-reactant changes", "Thermal ALD from WCl6 and O2 and then CH3OH, in which the film or its face changes"], "conditions": "WCl6 at 10 Pa for 2 s, then O2 at 100 Pa for 10 s, then CH3OH at 100 Pa for 10 s, each followed by 5 s in vacuum.", "method": {"slab": "The slab was cut from the crystal at rev-vdW-DF2's lattice (a = 3.172 Å), and is 6.7 Å thick, with its lowest 50% of atoms held.", "dft": "Plane-wave PAW DFT in our DFT code. Each adsorbed fragment and each step was calculated alone on a slab about 11 to 14 Å wide. Learned potentials proposed poses and paths, and rev-vdW-DF2 gave the structures and the adsorbates' harmonic vibrations. r²SCAN+rVV10, optB88-vdW and RPBE are single points on those. optB88-vdW is close kin to rev-vdW-DF2, so their agreement shows little. RPBE has no dispersion, and can leave a molecule unbound on those structures, which acts as a false barrier to its landing, so its kinetics means little for bulky precursors.", "network": "The steps were listed by rule: the loss of each ligand, the scissions of small fragments, chosen transfers of H and of ligands, and the ways to volatile products. A step outside that list may be faster. A metal complex or silane that any of our cycles doses is taken only in the pose in which it lands, even where a step makes it on the face. Some have a form that is lower by 0.2 to about 2 eV, so such a step can be far too slow. No step here joins C* to C2*, which can matter. ", "rates": "Harmonic transition-state theory, on the adsorbates' own modes less a saddle's lowest, with those under 50 cm⁻¹ raised to that, and ideal gases with their full entropy. There's no tunnelling, and equivalent paths count once. Diffusion and a molecule's landing in its adsorbed state are assumed to have no barrier. An atom joins or leaves a solid, with no barrier, as a bare adatom. On a flat face a lone one usually lies well above the solid, so the last ligand may leave more easily at a real step or island. A metal atom can also do so with one of the face's O, as at a kink, and in a further run with one halogen. Either can give etching, which may or may not be real. Where DFT's layers of a compound film's own elements, or of Al or Zn, gather into islands, atoms also pass straight between those and the solids, which can speed etching as well as growth, though a step's values are a lone adatom's. Other atoms first have to leave theirs.", "simulation": "Our own mean-field rate equations, with 15 sites a nm² and nothing fitted to measurements, ran from the clean face for up to 100 cycles. Residues can go on building up for thousands, so even a growth that isn't marked as still changing may later fall, or stop. By-products never return, one with a metal, Si or B but no C or H leaves no faster than its vapour pressure in that functional allows (where it isn't also a reactant, and the calculated solids and 100 Pa of O2 can make it up; RPBE's is often many powers of ten above the others', and can give false etching), and the face keeps its structure. In a cycle, residues stay on top and block the face, and a solid that their chemical potentials favour is only noted. The precursor was also run by itself, on the steps that all its cycles on this face share, and once more with its metal's carbides, nitrides, oxides and phosphides free to grow and one atomic layer of the film within reach. Any carbon of its own can also become graphite, with no barrier, in a third such run, and in no other. In those three its own O, and its N except on a nitride, are crowded as its other fragments are. No other solid has a surface of its own, so the model can miss the growth of an oxide that ends a real window. The cycles ended sooner only where they repeated exactly, or were very slow to integrate. Any others are marked as still changing if their deposit varied by over 5% plus 0.005 atoms a nm² in the last 30, unless they swing. A swing's mean can depend on the time steps. Bare foreign adatoms that are under 1e-20 a site name no solid, unless the face also holds islands of them, or bare carbon chains.", "crowding": "A fragment's binding weakens as in DFT's layers of it, or of one with the same two or more atoms other than H, and steeply beyond the densest, which a small cell can make too sharp for a large ligand. Any other, and NH3, is raised by the layer's spreading pressure times its van der Waals footprint, and if it's volatile by at most its binding. Any attraction in DFT's layers is left out, unless single atoms gather into islands. A gas with a calculated vapour pressure counts as volatile above 1e-4 Pa, a sharp switch that can itself start or stop the growth. Only this cycle's own layers lend their curves, so another cycle on this face may crowd the same fragment differently. A molecule that may lie on top of the layer takes almost no room, so one that evaporates slowly can pile up past a layer. A metal complex's saddle is raised as its reactants are, and any other by the mean of its two sides. There are no hydrogen bonds between unlike species, so NH3 and H2O are hindered too much. In 5678 of our rev-vdW-DF2 calculations of a fragment or a saddle in a layer of another, made after this rule was chosen, the mean rise was 0.52 eV, and 0.80 eV by this rule, whose mean error was 0.50 eV (77% of the rises' mean size). 40% of those layers were of O, CO, Cl or F, and 75% on pure metals. A full layer can jam, since a step's products need their whole size in it, which can give a false lack of growth. Growth can be very sensitive to those sizes: making one residue 7% smaller cut one cycle's a hundredfold, and giving fragments that differ only in H their own sizes, in place of one, moved some onsets by over 200 K, in several functionals alike. The model also assumes that H crowds only H, that bare metal atoms crowd only each other, that a co-reactant's own O, N, halogen, Si, B, Al or Zn species crowd only each other (but for O beside a halide or oxide precursor), and that all the rest crowd each other. In DFT's layers those groups do crowd each other. The assumption stands in for a real layer's defects and for reactions on top of it, so the groups' amounts can add up to more than a real face holds. One further run has a single group."}, "checks_against_measurements": ["This model missed our pass mark against published processes (70% of each outcome right, and temperatures within 50 K, better than guessing their median and 75% in order). So did an earlier version, whose cases guided its changes. It ran at its own doses, on flat faces, and is fitted to no case, but wasn't built blind to any. Growth counted, self-limited or not, at any temperature that the paper tried, unless one foreign solid stayed favoured. The figures are rev-vdW-DF2's. Its new cases are too few for a pass. Of 6 processes that grew the metal, it grew it in 3, but all of those are just old cases with one more dose. In 6 that grew an oxide or a nitride, it grew no metal, but nothing else either. For 7 precursors, its temperatures of decomposition were a mean 219 K from the published ones (42% of the absolute temperature; +162 K with its sign), or 120 K (23%; +40 K) if their carbon can become graphite, against 85 K for guessing their median. Many of the published ones are only upper bounds, and one is disputed. On the old cases, which are no test of the changes, it grew the metal in 19 of the 24 that did (RPBE in 4, and rev-vdW-DF2 in 2 if every adsorbate crowds every other), and wrongly in 3 of the 11 that didn't. It was off by 78 K (16%; +58 K) in 18 lowest reported temperatures of growth, against 47 K for guessing, and by 267 K (50%; +255 K) in 8 of decomposition, or 126 K (24%; +37 K) with graphite, against 86 K. Temperatures outside 50 to 650 °C count as those ends, and without graphite 9 of the 15 precursors didn't decompose below 650 °C. Most of the processes that grew the metal burn the ligands of Ru, Rh or Ir, and none confirms the model's growth from a chloride, or of a silicide or an aluminide.", "The model also missed our pass mark on published processes for Co, Cu, Ni, Pt, W and four nitrides, with no silicide or aluminide among them. They were listed beforehand, but the model was then changed after runs on closely related cycles, and a few weren't calculated. In rev-vdW-DF2 it grew the metal in 13 of 15 that did (7 if every adsorbate crowds every other, and 4 in RPBE), though two of those were only a Cu precursor's own decomposition. The count stayed at 13 until more of nitrogen's steps were added, which made it 14, but that came after these results had been seen, so the gain is no test. It grew the metal in just 2 of 12 more that had been set aside as poorer tests. It grew a conducting nitride in 2 of 10 that did, and only from 450 °C. Of 28 that gave an oxide, another nitride or nothing, it wrongly grew the conductor in 11 (4 with that crowding), and nothing in 14. With O₂ or O₃ as the only co-reactant, all 12 processes of Co, Cu, Ni and W really gave oxides, but it gave the metal in 7. It was off by a mean 122 K (23% of the absolute temperature; +89 K with its sign) in 11 lowest reported temperatures of growth, most of all on the nitrides, against 79 K for guessing their median. In 11 temperatures of decomposition, many only bounds and none on Cu or Ni, it was off by 264 K (51%; +264 K), or 135 K (26%; +84 K) with graphite, against 66 K. Those figures count as 650 °C the 2 that didn't grow below that, and the 7 that didn't decompose (1 with graphite).", "Against the tabulated enthalpies of 26 whole reactions of 12 precursors (halides, carbonyls and RuO₄), for each molecule of precursor, the mean absolute error was 1.57 eV (47% of the mean size) in rev-vdW-DF2, 1.59 (47%) in r²SCAN+rVV10, 1.94 (57%) in optB88-vdW and 1.76 (52%) in RPBE. Every one was too far uphill in every method, so the methods' spread doesn't show this error. VASP repeated three of them in all but RPBE, and was a further 0.05 to 0.36 eV uphill (2% to 13% of the error). In rev-vdW-DF2, 93 differences between them of over 0.3 eV (5.1 on average) were 15% off, and 95% had the right sign. So rev-vdW-DF2 missed our pass mark (0.5 eV and 15%). For 3 that burn two precursors' ligands, the mean absolute error was 5.53 eV (8.9% of the mean size) in rev-vdW-DF2, 4.46 (7.1%) in r²SCAN+rVV10, 5.67 (9.1%) in optB88-vdW and 4.88 (7.8%) in RPBE. So rev-vdW-DF2 missed our pass mark (the same).", "Against 15 barriers of small molecules on Ru, Rh, Ir and NiAl, derived from measurements (three are those of functionals that match molecular beams, one of them RPBE), the mean absolute error was 0.41 eV (46% of the mean size) in rev-vdW-DF2, 0.50 (55%) in r²SCAN+rVV10, 0.35 (39%) in optB88-vdW and 0.16 (18%) in RPBE. On average rev-vdW-DF2 put the 7 from the gas 0.56 eV (77%) too low, the 5 splittings on the surface 0.29 eV (31%) too low and the 3 recombinations 0.28 eV (22%) too high. In rev-vdW-DF2, 29 differences between them of over 0.2 eV (0.87 on average) were 58% off, and 86% had the right sign. So rev-vdW-DF2 missed our pass mark (0.2 eV and 25%, with differences under 50% off and 85% right in sign). RPBE met it. Trends between faces are barely tested. No measured case had a halogen, a precursor or a large ligand, or was on Mo or a silicide.", "Against 9 binding energies of H, O and small molecules on Ru, Rh and Ir, derived from measurements, the mean absolute error was 0.33 eV (29% of the mean size) in rev-vdW-DF2, 0.49 (43%) in r²SCAN+rVV10, 0.33 (29%) in optB88-vdW and 0.29 (25%) in RPBE. In rev-vdW-DF2, all of them were too strong. RPBE's error is mostly that of NH₃ and two alkanes, which it binds too weakly or not at all. In rev-vdW-DF2, 7 differences between them of over 0.2 eV (0.61 on average) were 25% off, and 100% had the right sign. So rev-vdW-DF2 missed our pass mark (0.2 eV and 25%, with differences under 50% off and 85% right in sign). Trends between faces are barely tested. No measured case had a halogen, a precursor or a large ligand, or was on Mo or a compound."], "this_network": {"fragments": 56, "steps": {"with a saddle": 98, "with no saddle on their lowest proposed path": 3, "with an estimated top": 4, "dropped, since a fragment of theirs falls apart by itself": 1}, "layers": 11}, "how_steps_are_given": "Each functional's list is the reaction energy and the barrier (electronic, in eV), and log10 of the rate constant per second at 200, 300 and 400 °C. All are for the bare face, and count from reactants that lie apart, so crowding changes them. A rate is the constant times each reactant's coverage, and a landing's is for one site at its dose's pressure. The bonds and the prefactor are rev-vdW-DF2's, and the prefactor goes with the electronic barrier at 300 °C. The lists of fastest steps rank only scissions, chosen transfers and desorption, and not additions or most other reverse steps, which may be faster.", "cycle": {"simulation": "rev-vdW-DF2's at 400 °C", "outcome": "no growth of W, with solid W17O47 favoured", "route": "A closed route for one unit of film, which doesn't run at any useful rate. It's pieced together from the commonest steps in any of that simulation's cycles, with a preference for taking up a co-reactant and for ordinary by-products. On balance this route takes up no O2.", "net": {"reaction": "WCl6(g) + 3/2 CH3OH(g) → W(s) + 3/2 CO(g) + 6 HCl(g)", "electronic energy, and free energy at 200, 300 and 400 °C with each gas at 1 bar, in eV": {"rev-vdW-DF2": [3.64, -0.37, -1.07, -1.76], "r²SCAN+rVV10": [3.84, -0.17, -0.87, -1.57], "optB88-vdW": [3.9, -0.1, -0.8, -1.5], "RPBE": [2.9, -1.11, -1.81, -2.5]}, "agreement": "The functionals agree on the sign at 300 °C, where they differ by up to 1.01 eV, or 89% of its mean size.", "by_other_methods": {"about": "Enthalpy at 298 K, partly from measurement. The gases and the solid's free atoms are in each method, in Gaussians, with rev-vdW-DF2's vibrations. The atoms condense by their elements' measured enthalpies of sublimation (CRC Handbook, 2000), and a compound forms from its elements in rev-vdW-DF2. It has no spin–orbit coupling, whose lowering of a heavy atom would put deposition further downhill. No rate or simulation uses it. Against the tabulated enthalpies of 12 reductions of gaseous halides and oxides by H₂, the mean absolute error was 0.46 eV (20% of the mean size) in ωB97M-V, 0.55 (23%) in ωB97M(2) and 0.35 (15%) in CCSD(T). So ωB97M-V missed our pass mark (0.5 eV and 15%). On the 26 reactions by which the slabs' methods were checked, the mean absolute error was 0.72 eV (21% of the mean size) in ωB97M-V, 0.85 (25%) in ωB97M(2) and 0.32 (9.4%) in CCSD(T). On the 3 that burn ligands, the mean absolute error was 1.68 eV (2.7% of the mean size) in ωB97M-V, 1.68 (2.7%) in ωB97M(2) and 0.32 (2.1%) in CCSD(T) (on the 1 that gave a value). No scored case had Rh or Ir.", "enthalpy_at_25_°C_eV": {"CCSD(T)": 1.24, "ωB97M-V": 1.03, "ωB97M(2)": 1.73}}}, "doses": [{"dose": "WCl6", "sum": "WCl6(g) + 3/2 CH3OH* → W(s) + 3/2 CO(g) + 6 HCl(g)", "steps": [{"step": "WCl6(g) → WCl6*", "rev-vdW-DF2": [-3.15, 0.0, 3.6, 3.6, 3.5], "r²SCAN+rVV10": [-3.8, 0.0, 3.6, 3.6, 3.5], "optB88-vdW": [-3.18, 0.0, 3.6, 3.6, 3.5], "RPBE": [-1.64, 0.0, 3.6, 3.6, 3.5]}, {"step": "WCl5* → WCl4* + Cl*, with no saddle by assumption", "times": "9/2", "note": "Many starts of WCl5* fell apart as they relaxed on the learned potential PET-MAD, so the simulation lets it split and rejoin with no saddle, beside any path that has one. DFT didn't test that.", "reaction_energy_eV": {"rev-vdW-DF2": -0.87, "r²SCAN+rVV10": -0.96, "optB88-vdW": -0.84, "RPBE": -0.74}}, {"step": "WCl4* → WCl3* + Cl*", "note": "In DFT further bonds parted beyond its top.", "rev-vdW-DF2": [-0.52, 0.02, 12.6, 12.6, 12.6], "r²SCAN+rVV10": [-0.58, 0.0, 12.8, 12.8, 12.8], "optB88-vdW": [-0.53, 0.03, 12.5, 12.5, 12.6], "RPBE": [-0.84, 0.07, 12.1, 12.2, 12.3], "bonds_at_the_saddle": "W–Cl 2.79 Å", "log10_prefactor": 12.8}, {"step": "WCl3* → WCl2* + Cl*", "rev-vdW-DF2": [-0.89, 0.41, 8.5, 9.3, 9.8], "r²SCAN+rVV10": [-1.0, 0.43, 8.3, 9.1, 9.6], "optB88-vdW": [-0.84, 0.41, 8.5, 9.3, 9.8], "RPBE": [-0.68, 0.56, 6.9, 7.9, 8.6], "bonds_at_the_saddle": "W–Cl 2.46 Å", "log10_prefactor": 12.8}, {"step": "WCl2* → WCl* + Cl*", "rev-vdW-DF2": [0.08, 0.74, 5.3, 6.7, 7.7], "r²SCAN+rVV10": [-0.05, 0.8, 4.7, 6.2, 7.3], "optB88-vdW": [0.09, 0.75, 5.3, 6.7, 7.7], "RPBE": [-0.1, 0.79, 4.8, 6.3, 7.3], "bonds_at_the_saddle": "W–Cl 3.09 Å", "log10_prefactor": 13.2}, {"step": "WCl* → W* + Cl*", "rev-vdW-DF2": [-0.03, 0.47, 7.5, 8.4, 9.0], "r²SCAN+rVV10": [-0.03, 0.55, 6.6, 7.6, 8.3], "optB88-vdW": [0.03, 0.49, 7.3, 8.2, 8.8], "RPBE": [0.32, 0.77, 4.3, 5.7, 6.7], "bonds_at_the_saddle": "W–Cl 2.92 Å", "log10_prefactor": 12.5}, {"step": "WCl4* + 2 Cl* → WCl6*, with no saddle by assumption", "times": "7/2", "note": "Many starts of WCl6* fell apart as they relaxed on the learned potential PET-MAD, so the simulation lets it split and rejoin with no saddle, beside any path that has one. DFT didn't test that.", "reaction_energy_eV": {"rev-vdW-DF2": 4.83, "r²SCAN+rVV10": 5.08, "optB88-vdW": 4.57, "RPBE": 3.95}}, {"step": "CH3OH* + Cl* → CH3O* + HCl*", "times": "3/2", "rev-vdW-DF2": [0.89, 1.39, 0.8, 3.2, 4.9], "r²SCAN+rVV10": [0.97, 1.58, -1.2, 1.5, 3.5], "optB88-vdW": [0.86, 1.31, 1.6, 3.9, 5.5], "RPBE": [0.96, 1.24, 2.4, 4.6, 6.1], "bonds_at_the_saddle": "O–H 3.94 Å, H–Cl 1.31 Å", "log10_prefactor": 15.5}, {"step": "CH3O* → HCHO* + H*", "times": "3/2", "rev-vdW-DF2": [-0.39, 0.85, 5.1, 6.4, 7.3], "r²SCAN+rVV10": [-0.58, 0.86, 5.0, 6.3, 7.3], "optB88-vdW": [-0.25, 0.93, 4.2, 5.7, 6.7], "RPBE": [-0.3, 0.9, 4.5, 5.9, 6.9], "bonds_at_the_saddle": "C–H 1.50 Å", "log10_prefactor": 13.9}, {"step": "HCHO* → HCO* + H*", "times": "3/2", "rev-vdW-DF2": [-0.59, 0.33, 10.6, 11.0, 11.4], "r²SCAN+rVV10": [-0.68, 0.34, 10.5, 11.0, 11.4], "optB88-vdW": [-0.57, 0.37, 10.2, 10.7, 11.1], "RPBE": [-0.58, 0.35, 10.4, 10.9, 11.3], "bonds_at_the_saddle": "C–H 1.61 Å", "log10_prefactor": 14.0}, {"step": "HCO* → CO* + H*", "times": "3/2", "rev-vdW-DF2": [-0.02, 0.92, 5.1, 6.6, 7.7], "r²SCAN+rVV10": [-0.12, 0.94, 4.9, 6.5, 7.6], "optB88-vdW": [0.01, 0.96, 4.6, 6.2, 7.4], "RPBE": [-0.18, 0.79, 6.4, 7.7, 8.7], "bonds_at_the_saddle": "C–H 1.45 Å", "log10_prefactor": 14.7}, {"step": "WCl6* + H* → WCl5* + HCl*", "times": "9/2", "note": "Its top isn't a converged saddle, but is held where a learned potential's was. In DFT further bonds parted beyond its top.", "rev-vdW-DF2": [-1.59, 7.3, 8.2, 8.9], "r²SCAN+rVV10": [-1.48, 0.39, 8.5, 9.2, 9.8], "optB88-vdW": [-1.42, 0.52, 7.1, 8.1, 8.8], "RPBE": [-1.04, 0.42, 8.2, 9.0, 9.6], "log10_prefactor": 12.7}, {"step": "CO* → CO(g)", "times": "3/2", "rev-vdW-DF2": [2.05, 2.05, -5.1, -1.4, 1.2], "r²SCAN+rVV10": [2.33, 2.33, -8.1, -3.9, -1.0], "optB88-vdW": [1.95, 1.95, -4.0, -0.5, 1.9], "RPBE": [1.52, 1.52, 0.5, 3.2, 5.1], "log10_prefactor": 16.6}, {"step": "HCl* → HCl(g)", "times": "6", "rev-vdW-DF2": [0.34, 0.34, 10.9, 11.4, 11.7], "r²SCAN+rVV10": [0.43, 0.43, 10.0, 10.6, 11.1], "optB88-vdW": [0.35, 0.35, 10.8, 11.3, 11.6], "RPBE": [-0.07, 0.0, 13.0, 13.1, 13.1], "log10_prefactor": 14.4}, {"step": "W* → W(s)", "reaction_energy_eV": {"rev-vdW-DF2": -1.3, "r²SCAN+rVV10": -1.36, "optB88-vdW": -1.22, "RPBE": -1.2}}]}, {"dose": "CH3OH", "sum": "3/2 CH3OH(g) → 3/2 CH3OH*", "steps": [{"step": "CH3OH(g) → CH3OH*", "times": "3/2", "rev-vdW-DF2": [-0.9, 0.0, 5.2, 5.1, 5.1], "r²SCAN+rVV10": [-1.05, 0.0, 5.2, 5.1, 5.1], "optB88-vdW": [-0.92, 0.0, 5.2, 5.1, 5.1], "RPBE": [-0.32, 0.0, 4.8, 4.4, 4.2]}]}]}, "competing_reactions": {"fastest_steps_of_each_reactant_and_ligand": {"WCl6*": [{"step": "WCl6* → WCl4* + 2 Cl*, with no saddle by assumption", "note": "Many starts of WCl6* fell apart as they relaxed on the learned potential PET-MAD, so the simulation lets it split and rejoin with no saddle, beside any path that has one. DFT didn't test that.", "reaction_energy_eV": {"rev-vdW-DF2": -4.83, "r²SCAN+rVV10": -5.08, "optB88-vdW": -4.57, "RPBE": -3.95}}, {"step": "WCl6* → WCl5* + Cl*", "rev-vdW-DF2": [-3.97, 0.14, 11.3, 11.6, 11.7], "r²SCAN+rVV10": [-4.12, 0.13, 11.4, 11.7, 11.8], "optB88-vdW": [-3.73, 0.11, 11.7, 11.9, 12.0], "RPBE": [-3.22, 0.0, 13.0, 13.1, 13.0], "bonds_at_the_saddle": "W–Cl 3.34 Å", "log10_prefactor": 12.8}, {"step": "WCl6* + H* → WCl5* + HCl*", "values": "as above"}, {"step": "WCl6* → WCl6(g)", "rev-vdW-DF2": [3.15, 3.15, -17.0, -11.4, -7.4], "r²SCAN+rVV10": [3.8, 3.8, -24.0, -17.1, -12.3], "optB88-vdW": [3.18, 3.18, -17.4, -11.7, -7.7], "RPBE": [1.64, 1.64, -1.0, 1.9, 3.8], "log10_prefactor": 16.3}], "O2*": [{"step": "O2* → 2 O*, with no saddle by assumption", "note": "Many starts of O2* fell apart as they relaxed on the learned potential PET-MAD, so the simulation lets it split and rejoin with no saddle, beside any path that has one. DFT didn't test that.", "reaction_energy_eV": {"rev-vdW-DF2": -6.97, "r²SCAN+rVV10": -7.58, "optB88-vdW": -6.98, "RPBE": -6.43}}, {"step": "O2* → 2 O*", "rev-vdW-DF2": [-6.97, 0.11, 11.4, 11.6, 11.7], "r²SCAN+rVV10": [-7.58, 0.09, 11.6, 11.8, 11.9], "optB88-vdW": [-6.98, 0.1, 11.5, 11.6, 11.8], "RPBE": [-6.43, 0.18, 10.6, 10.9, 11.2], "bonds_at_the_saddle": "O–O 1.30 Å", "log10_prefactor": 12.5}, {"step": "O2* → O2(g)", "rev-vdW-DF2": [1.62, 1.62, -0.9, 2.0, 4.0], "r²SCAN+rVV10": [1.41, 1.41, 1.3, 3.8, 5.5], "optB88-vdW": [1.65, 1.65, -1.2, 1.7, 3.7], "RPBE": [1.17, 1.17, 3.9, 5.9, 7.3], "log10_prefactor": 16.2}], "CH3OH*": [{"step": "CH3OH* → CH3O* + H*", "rev-vdW-DF2": [-1.48, 0.32, 10.9, 11.2, 11.4], "r²SCAN+rVV10": [-1.67, 0.31, 10.9, 11.2, 11.4], "optB88-vdW": [-1.46, 0.37, 10.3, 10.7, 11.0], "RPBE": [-1.22, 0.47, 9.3, 9.9, 10.3], "bonds_at_the_saddle": "O–H 1.19 Å", "log10_prefactor": 14.0}, {"step": "CH3OH* → CH3OH(g)", "rev-vdW-DF2": [0.9, 0.9, 7.2, 8.7, 9.7], "r²SCAN+rVV10": [1.05, 1.05, 5.6, 7.4, 8.6], "optB88-vdW": [0.92, 0.92, 7.0, 8.5, 9.6], "RPBE": [0.32, 0.32, 13.0, 13.1, 13.1], "log10_prefactor": 16.6}, {"step": "CH3OH* → CH2OH* + H*", "rev-vdW-DF2": [-0.6, 0.72, 5.8, 6.8, 7.6], "r²SCAN+rVV10": [-0.8, 0.72, 5.8, 6.9, 7.6], "optB88-vdW": [-0.48, 0.82, 4.7, 6.0, 6.9], "RPBE": [-0.35, 0.91, 3.8, 5.2, 6.2], "bonds_at_the_saddle": "C–H 1.46 Å", "log10_prefactor": 13.2}]}, "the_precursor_alone": {"about": "One dose and purge of the precursor on the clean face at 400 °C, in rev-vdW-DF2's simulation.", "gases_given_off_less_taken_up_per_nm2": {"WCl6(g)": -16, "WCl5(g)": 14, "Cl2(g)": 6.8, "WCl4(g)": 0.17}, "left_on_each_nm2": {"Cl*": 10}, "doubt": "For its gases to leave at 400 °C, the model's crowding has to weaken their binding: WCl5's by at least 3.1 eV and Cl2's by at least 3.4 eV. On a real face they may stay, or react in another way.", "one_of_its_routes": "WCl6(g) → WCl5(g) + 1/2 Cl2(g)", "steps": [{"step": "WCl6(g) → WCl6*", "values": "as above"}, {"step": "WCl6* → WCl5* + Cl*", "values": "as above"}, {"step": "WCl5* → WCl5(g)", "rev-vdW-DF2": [5.7, 5.7, -41.7, -31.3, -24.0], "r²SCAN+rVV10": [6.14, 6.14, -46.4, -35.2, -27.3], "optB88-vdW": [5.54, 5.54, -40.0, -29.9, -22.8], "RPBE": [3.6, 3.6, -19.3, -12.8, -8.3], "log10_prefactor": 18.8}, {"step": "2 Cl* → Cl2(g)", "times": "1/2", "note": "No minimum was found for Cl2*, whose pieces stand for it.", "rev-vdW-DF2": [5.7, 5.7, -43.9, -33.5, -26.2], "r²SCAN+rVV10": [6.27, 6.27, -50.1, -38.6, -30.5], "optB88-vdW": [5.64, 5.64, -43.4, -33.0, -25.8], "RPBE": [4.76, 4.76, -34.0, -25.3, -19.2], "log10_prefactor": 16.6}]}, "by_thermodynamics": {"about": "Each reactant's most favourable overall reaction by itself or with the film, whatever its rate, among the calculated solids and this network's gases, by rev-vdW-DF2's free energy at 300 °C.", "WCl6": {"reaction": "W(s) + WCl6(g) → 2 WCl3(s)", "electronic energy, and free energy at 200, 300 and 400 °C with each gas at 1 bar, in eV": {"rev-vdW-DF2": [-1.17, -0.21, -0.03, 0.16], "r²SCAN+rVV10": [-1.44, -0.48, -0.29, -0.11], "optB88-vdW": [-1.47, -0.32, -0.14], "RPBE": [0.65, 1.61, 1.8, 1.98]}}, "O2": {"reaction": "0.7234 W(s) + O2(g) → 0.04255 W17O47(s)", "electronic energy, and free energy at 200, 300 and 400 °C with each gas at 1 bar, in eV": {"rev-vdW-DF2": [-6.19, -5.28, -5.1, -4.92], "r²SCAN+rVV10": [-6.32, -5.42, -5.24, -5.06], "optB88-vdW": [-6.47, -5.56, -5.38, -5.2], "RPBE": [-5.42, -4.51, -4.33, -4.15]}, "agreement": "The functionals agree on the sign at 300 °C, where they differ by up to 1.05 eV, or 21% of its mean size."}, "CH3OH": {"reaction": "1.362 W(s) + CH3OH(g) → 0.02128 W17O47(s) + WC(s) + 2 H2(g)", "electronic energy, and free energy at 200, 300 and 400 °C with each gas at 1 bar, in eV": {"rev-vdW-DF2": [-1.29, -1.99, -2.04, -2.11], "r²SCAN+rVV10": [-1.2, -1.9, -1.96, -2.02], "optB88-vdW": [-1.41, -2.11, -2.16, -2.23], "RPBE": [-0.6, -1.29, -1.35, -1.41]}, "agreement": "The functionals agree on the sign at 300 °C, where they differ by up to 0.81 eV, or 43% of its mean size."}}, "decomposition_in_the_gas": {"method": "Single points in Gaussian bases in our DFT code, on PBE0-D3(BJ) structures, for the single steps that a search with the learned potential OrbMol-v2 found likeliest. Saddles have transition-state theory's rates, and bonds that break without one a ceiling, from rejoining at every collision. The rates are for 10 Pa of the vapour in 100 Pa of N2, and are forward ones alone, so less is lost where the products rejoin. Surfaces, chains and routes of several steps aren't counted, and can be far faster. Against 5 measured rates of silanes' and aluminium alkyls' eliminations at high pressure, the rates were off by a mean factor of 18.1 in ωB97M-V, 19.8 in PBE0-D3(BJ) and 86.0 in r²SCAN-D4. As free-energy barriers, in ωB97M-V, 8 differences between them of over 0.2 eV (0.68 on average) were 29% off, and 100% had the right sign. So ωB97M-V missed our pass mark (tenfold, with differences under 50% off and 85% right in sign). No transition metal's rate was checked, nor the slowing at low pressure. These rates aren't in the simulation.", "WCl6": {"fastest_at_400_°C": "WCl6 → WCl5 + Cl", "log10 of a ceiling on the calculated channels' forward rate per second at 200, 300 and 400 °C": {"ωB97M-V": [-2.4, 0.5, 2.3], "PBE0-D3(BJ)": [-5.5, -1.7, 0.7], "r²SCAN-D4": [-8.5, -4.0, -1.0], "ωB97M(2)": [-4.7, -1.1, 1.1], "CCSD(T)": [-3.7, -0.4, 1.6]}}, "O2": {"fastest_at_400_°C": "O2 → 2 O", "log10 of a ceiling on the calculated channels' forward rate per second at 200, 300 and 400 °C": {"ωB97M-V": [-48.3, -38.7, -32.0], "PBE0-D3(BJ)": [-49.1, -39.4, -32.5], "r²SCAN-D4": [-51.4, -41.2, -34.1], "ωB97M(2)": [-47.9, -38.4, -31.7], "CCSD(T)": [-45.8, -36.6, -30.2]}}, "CH3OH": {"fastest_at_400_°C": "CH3OH → CH3 + OH", "log10 of a ceiling on the calculated channels' forward rate per second at 200, 300 and 400 °C": {"ωB97M-V": [-27.2, -20.1, -15.0], "PBE0-D3(BJ)": [-26.3, -19.3, -14.4], "r²SCAN-D4": [-24.5, -17.9, -13.2], "ωB97M(2)": [-27.5, -20.3, -15.2], "CCSD(T)": [-26.8, -19.7, -14.8]}}}}, "simulated_growth": {"about": "Simulated every 25 °C. Growth is the metal's atoms a nm² in the last cycle, and counts from 0.15. It's unlimited, as in chemical vapour deposition, if it's over 30 or if a dose of the precursor by itself still deposits over a quarter as much after 200 to 1,900 s of it, on the shared steps, which lack any traps or routes that this cycle's add. That deposit may then still be changing, by tenfold or more. What one reactant deposits otherwise is named at about that share, and etching is a net loss of the metal. Such rates assume an endless supply of gas. Self-limited growth needn't be saturated, since the cycle may clear the residues that stop a reactant by itself. A window is where growth is self-limited, the metal's share of the deposit is within 9 at.% of the film's, the precursor doesn't go on depositing with its residues, and no foreign solid is named. One is named only if it's favoured at the end of every dose (in unlimited growth, of the precursor's), among the elements and the incomplete set of compounds, nearly all binary, that were calculated. The face also has to hold over one atom a nm² of each of its foreign elements, even if only in whole ligands, so a solid may be favoured within a window too. Of several, the one that gains most for each of its atoms is named, though another may be more stable. All four functionals put every checked deposition from a halide, a carbonyl or RuO4 too far uphill, by about half of its enthalpy's mean size, so a lack of growth, or etching, may be false even where they agree.", "doubt": "WCl5 leaves as fast as its vapour pressure in the model allows at 50 °C in optB88-vdW. That rate is an upper bound, and the pressure can be several powers of ten off, so any etching, onset or end of growth there is unsure. Near or below the simulated amounts of O*, DFT's layers rebuild the face or react, so their saturation is unsure, and a real face may go on reacting.", "rev-vdW-DF2": {"outcomes": {"50 to 650 °C": "no growth of W, with solid W17O47 favoured"}, "°C": [100, 150, 200, 250, 300, 350, 400], "W in a cycle": [0, 0, 0, 0, 0, 0, 0], "W from the precursor alone": [0, 0, 0, 0, 0, 0, 0], "at_400_°C_where_the_cycles_give_no_growth": {"left_on_each_nm2": {"O*": 19}}}, "r²SCAN+rVV10": {"outcomes": {"50 °C": "no growth of W, with solid W17O47 favoured", "75 °C": "no growth of W, with solid WO3 favoured", "100 °C": "no growth of W, with solid W17O47 favoured", "125 °C": "no growth of W, with solid WO3 favoured", "150 to 650 °C": "no growth of W, with solid W17O47 favoured"}, "°C": [100, 150, 200, 250, 300, 350, 400], "W in a cycle": [0, 0, 0, 0, 0, 0, 0], "W from the precursor alone": [0, 0, 0, 0, 0, 0, 0], "at_400_°C_where_the_cycles_give_no_growth": {"left_on_each_nm2": {"O*": 19}}}, "optB88-vdW": {"outcomes": {"50 to 650 °C": "no growth of W, with solid W17O47 favoured"}, "°C": [100, 150, 200, 250, 300, 350, 400], "W in a cycle": [0, 0, 0, 0, 0, 0, 0], "W from the precursor alone": [0, 0, 0, 0, 0, 0, 0], "at_400_°C_where_the_cycles_give_no_growth": {"left_on_each_nm2": {"O*": 19}}}, "RPBE": {"outcomes": {"50 to 125 °C": "no growth of W, with solid WO3 favoured", "150 °C": "no growth of W, with solid W17O47 favoured", "175 to 225 °C": "no growth of W, with solid WO3 favoured", "250 °C": "no growth of W, with solid W17O47 favoured", "275 to 300 °C": "no growth of W, with solid WO3 favoured", "325 to 350 °C": "no growth of W, with solid W17O47 favoured", "375 °C": "no growth of W, with solid WO3 favoured", "400 to 450 °C": "no growth of W, with solid W17O47 favoured", "475 °C": "no growth of W, with solid WO3 favoured", "500 to 650 °C": "no growth of W, with solid W17O47 favoured"}, "°C": [100, 150, 200, 250, 300, 350, 400], "W in a cycle": [0, 0, 0, 0, 0, 0, 0], "W from the precursor alone": [0, 0, 0, 0, 0, -0.012, -0.24], "at_400_°C_where_the_cycles_give_no_growth": {"left_on_each_nm2": {"O*": 14}}}, "rev-vdW-DF2, if every adsorbate crowds every other": {"50 to 650 °C": "no growth of W, with solid W17O47 favoured"}, "rev-vdW-DF2, if a metal atom can join or leave the film with one halogen, as at a kink": {"50 to 650 °C": "no growth of W, with solid W17O47 favoured"}}, "one_simulated_cycle": {"about": "Cycle 3 of rev-vdW-DF2's simulation at 400 °C, on each nm². Only the largest amounts are given.", "doses": [{"dose": "WCl6", "gases_given_off_less_taken_up": {"O2(g)": 0.034}, "left_after_its_purge": {"O*": 19}}, {"dose": "O2", "gases_given_off_less_taken_up": {"O2(g)": -0.11}, "left_after_its_purge": {"O*": 19}}, {"dose": "CH3OH", "gases_given_off_less_taken_up": {"O2(g)": 0.08}, "left_after_its_purge": {"O*": 19}}]}, "simulated_window_up_to_400_°C": {"rev-vdW-DF2": "none", "r²SCAN+rVV10": "none", "optB88-vdW": "none", "RPBE": "none", "agreement": "No functional has one.", "rev-vdW-DF2, if every adsorbate crowds every other": "none", "rev-vdW-DF2, if a metal atom can join or leave the film with one halogen, as at a kink": "none"}}